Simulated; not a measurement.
{"formula": "Gd2Hf2O7", "space_group": "Fd-3m", "property": "infrared spectrum", "method": {"name": "r²SCAN, from the harmonic vibrations at Γ and the Born charges, with those charges from Berry phases, and with the electronic permittivity in HSE06", "program": "dft", "known_error": "In our tests of r²SCAN on 200 measured infrared and Raman lines of 41 crystals, half of the frequencies were within 1.6% and nine in ten within 7%, soft ones worst, but no intensity was compared with a measurement; none of those tests was on a magnet."}, "notes": ["By symmetry, the optical modes are A1g + Eg + 4T2g, seen in Raman spectra alone; 7T1u, seen in infrared spectra alone; and 3A2u + 3Eu + 2T1g + 4T2u, seen in neither.", "The magnetic order has less symmetry than the atoms, and the modes are averaged over its domains, so any splitting that it causes is left out.", "The lines are at their harmonic, transverse frequencies. Stability away from Γ wasn't calculated. Intensities are areas, averaged over directions and for a mole of the formula as it's written. A relative one has the largest as 100, and is null where symmetry forbids the line. Only the main shares of the kinetic energy are given. A line with no motion named may still stretch bonds.", "The values leave out spin–orbit coupling.", "The remaining notes are on the crystal's structure and ground state.", "The gap in r²SCAN is typically 20 to 30% too narrow, by our tests.", "r²SCAN can choose the wrong magnetic order, or give one to a crystal that really has none."], "caution": "Some of these results are doubtful; see the notes after them.", "structure": {"origin_choice": 2, "cell": {"a": 10.536}, "sites": [["Gd", "16c", 0, 0, 0], ["Hf", "16d", 0.5, 0.5, 0.5], ["O", "8a", 0.125, 0.125, 0.125], ["O", "48f", 0.4139, 0.125, 0.125]], "relaxed_in": "r²SCAN", "starting_structure": "a calculated one from the Materials Project"}, "values": {"infrared_active_lines": 7, "strongest_line_cm-1": 290, "its_intensity_km_per_mol": 6601, "total_intensity_km_per_mol": 11436, "highest_polar_longitudinal_frequency_cm-1": 681, "lines": [{"frequency_cm-1": 35, "symmetry": "T2u", "relative_intensity": null, "raman_active": false, "kinetic_energy": "Gd 99%"}, {"frequency_cm-1": 74, "symmetry": "T1u", "relative_intensity": 5, "raman_active": false, "kinetic_energy": "Gd 49%, Hf 43%"}, {"frequency_cm-1": 77, "symmetry": "Eu", "relative_intensity": null, "raman_active": false, "kinetic_energy": "Gd 90%"}, {"frequency_cm-1": 102, "symmetry": "T2u", "relative_intensity": null, "raman_active": false, "kinetic_energy": "Hf 96%"}, {"frequency_cm-1": 105, "symmetry": "Eu", "relative_intensity": null, "raman_active": false, "kinetic_energy": "Hf 51%, O 47%"}, {"frequency_cm-1": 114, "symmetry": "T1u", "relative_intensity": 14, "raman_active": false, "kinetic_energy": "Gd 80%"}, {"frequency_cm-1": 160, "symmetry": "T1u", "relative_intensity": 20, "raman_active": false, "kinetic_energy": "Hf 63%, O 23%"}, {"frequency_cm-1": 208, "symmetry": "A2u", "relative_intensity": null, "raman_active": false, "kinetic_energy": "Hf 71%, Gd 25%"}, {"frequency_cm-1": 211, "symmetry": "T1u", "relative_intensity": 0, "raman_active": false, "kinetic_energy": "O 95%"}, {"frequency_cm-1": 232, "symmetry": "A2u", "relative_intensity": null, "raman_active": false, "kinetic_energy": "Gd 64%, Hf 29%"}, {"frequency_cm-1": 243, "symmetry": "T1g", "relative_intensity": null, "raman_active": false, "kinetic_energy": "O 100%"}, {"frequency_cm-1": 290, "symmetry": "T1u", "relative_intensity": 100, "raman_active": false, "kinetic_energy": "O 56%, Hf 33%"}, {"frequency_cm-1": 296, "symmetry": "T2u", "relative_intensity": null, "raman_active": false, "kinetic_energy": "O 98%"}, {"frequency_cm-1": 311, "symmetry": "T2g", "relative_intensity": null, "raman_active": true, "kinetic_energy": "O 100%"}, {"frequency_cm-1": 335, "symmetry": "Eg", "relative_intensity": null, "raman_active": true, "kinetic_energy": "O 100%"}, {"frequency_cm-1": 337, "symmetry": "Eu", "relative_intensity": null, "raman_active": false, "kinetic_energy": "O 51%, Hf 41%"}, {"frequency_cm-1": 367, "symmetry": "A2u", "relative_intensity": null, "raman_active": false, "kinetic_energy": "O 90%"}, {"frequency_cm-1": 381, "symmetry": "T1u", "relative_intensity": 1, "raman_active": false, "kinetic_energy": "O 93%"}, {"frequency_cm-1": 407, "symmetry": "T2g", "relative_intensity": null, "raman_active": true, "kinetic_energy": "O 100%"}, {"frequency_cm-1": 503, "symmetry": "A1g", "relative_intensity": null, "raman_active": true, "kinetic_energy": "O 100%"}, {"frequency_cm-1": 526, "symmetry": "T2g", "relative_intensity": null, "raman_active": true, "kinetic_energy": "O 100%"}, {"frequency_cm-1": 530, "symmetry": "T1u", "relative_intensity": 33, "raman_active": false, "kinetic_energy": "O 96%", "motion": "stretches Hf–O"}, {"frequency_cm-1": 612, "symmetry": "T2u", "relative_intensity": null, "raman_active": false, "kinetic_energy": "O 99%", "motion": "stretches Hf–O"}, {"frequency_cm-1": 614, "symmetry": "T1g", "relative_intensity": null, "raman_active": false, "kinetic_energy": "O 100%", "motion": "stretches Hf–O"}, {"frequency_cm-1": 790, "symmetry": "T2g", "relative_intensity": null, "raman_active": true, "kinetic_energy": "O 100%", "motion": "stretches Hf–O"}]}, "ground_state": {"method": "r²SCAN", "program": "dft", "energy_above_hull_meV_per_atom": 0, "magnetic_order": "antiferromagnetic"}, "notes_on_the_results": {"notes": ["The field's k-mesh was a little too coarse. So HSE06's response is corrected by half of the change that PBEsol shows from that mesh to a converged one, since HSE06's electronic permittivity changed by about that share in our tests. Uncorrected, the mean electronic permittivity is 3.99. In our tests HSE06's electronic permittivity was 5% below the measured one in MnO, and 7 to 25% below PBEsol+U's in four oxides.", "The Born charges, as means over directions and each element's atoms, are 4.03 for Gd, 5.40 for Hf and −2.69 for O. A flat surface's strongest phonon polariton, at which the permittivity is −1, lies at 640 cm⁻¹."]}, "run_times": {"this_property": ["r²SCAN finite-difference Γ-point phonons with their ground state (22 atoms, 3×3×3 k-mesh, spin-polarised): 5.1 min on 16 vCPUs (AMD EPYC).", "r²SCAN single point with Berry-phase polarisation, 6 runs (22 atoms, 3×3×3 k-mesh, spin-polarised): 72 s to 2.0 min each on 4 vCPUs (AMD EPYC), summing to 11 min.", "r²SCAN single point with Berry-phase polarisation, 7 runs (22 atoms, 3×3×3 k-mesh, spin-polarised): 52 to 64 s each on 16 vCPUs (AMD EPYC), summing to 6.5 min.", "HSE06 single point (22 atoms, 2×2×2 k-mesh, spin-polarised): 94 s on 16 vCPUs (Intel Xeon).", "HSE06 DFPT permittivity and Born charges with their ground state (22 atoms, 2×2×2 k-mesh, spin-polarised): 14 min on 16 vCPUs (Intel Xeon).", "PBEsol single point, 2 runs (22 atoms, spin-polarised): 9 s (3×3×3 k-mesh) and 32 s (5×5×5 k-mesh) on 4 vCPUs (AMD EPYC).", "PBEsol single point with band energies, 2 runs (22 atoms, 5×5×5 k-mesh, spin-polarised): 14 s (bands at 8 k-points) and 24 s (bands at 52 k-points) on 16 vCPUs (AMD EPYC).", "PBEsol DFPT permittivity and Born charges with their ground state (22 atoms, 2×2×2 k-mesh, spin-polarised): 2.6 min on 4 vCPUs (AMD EPYC).", "PBEsol DFPT permittivity and Born charges with their ground state (22 atoms, 4×4×4 k-mesh, 4×4×4 k-mesh for the field's response in a reduced basis, spin-polarised): 3.6 min on 16 vCPUs (AMD EPYC).", "Together these used 9.2 vCPU-hours."]}}